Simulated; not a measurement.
{"formula": "La6CoRu2Au", "space_group": "R3", "property": "orbital make-up of the electronic states", "method": {"name": "r²SCAN, with Löwdin's projections of the states", "program": "our DFT code", "known_error": "In our tests on 61 crystals, our DFT code and VASP agreed within 0.05 eV on a centre and 1 point on a share nine times in ten, but another choice of orbitals often changes a share by 10 to 60% of itself, and typically moves a centre by 0.1 eV, or by 0.3 for an early metal's d and 0.7 for a metal's p."}, "notes": ["Our DFT code projects the states on free atoms' orbitals, made orthogonal by Löwdin's method, and our own script averages over energy, so counts and shares are approximate.", "A shell's centre is the mean energy of the middle 80% of its filled states, over all its element's atoms, and its marks are the means around their 10% and 90% points. Its count includes its share of the bonds, so a formally empty shell has one too.", "Energies are from the Fermi level, and states are counted down to −12 eV, or −17 for La 5d. A shell may have gaps between its marks, so its centre is a mean and needn't be a level. Weight in a distant band can pull a mark far out, and the centre too.", "Densities of states are of both spins, and are converged to about 5%, except beside narrow peaks and in dips. Those at the Fermi level are averaged over about 0.1 eV, so beside a steep edge they take in its tail.", "The rest of the states lies in shells that aren't named, such as most elements' outer s, or in no orbital, as between the atoms. Most metals' empty p shells aren't projected on, so their neighbours' counts and shares take in part of that weight.", "The d shell of La is wide enough to take in part of the neighbours' states, so its weight in the filled states and at the Fermi level can be too high.", "The f shell of La is empty in the free atom, so its count is mixed in from other states, and its weight in the filled states and at the Fermi level depends much on the projection.", "These states are calculated without spin–orbit coupling, which would split Au 5d.", "The remaining notes are on the crystal's structure and ground state.", "r²SCAN puts the magnetic metals Cr, Fe and Co too low in energy beside many of their compounds, so one that has been made can seem unstable, most of all where that element is among its competing phases."], "values": {"filled_shells": {"La 5d": {"electrons_per_atom": 2.1, "centre_eV": -1.73, "lower_mark_eV": -3.6, "upper_mark_eV": -0.4}, "La 4f": {"electrons_per_atom": 0.2, "centre_eV": -1.49, "lower_mark_eV": -3.1, "upper_mark_eV": -0.4}, "Co 3d": {"electrons_per_atom": 8.0, "centre_eV": -1.49, "lower_mark_eV": -2.3, "upper_mark_eV": -1.0}, "Ru 4d": {"electrons_per_atom": 7.5, "centre_eV": -1.85, "lower_mark_eV": -2.6, "upper_mark_eV": -1.0}, "Au 5d": {"electrons_per_atom": 9.5, "centre_eV": -5.28, "lower_mark_eV": -5.3, "upper_mark_eV": -5.1}}, "states_at_the_fermi_level_per_eV_per_atom": 0.55, "mean_states_per_eV_per_atom_in_ranges_from_the_fermi_level": {"−1.5 to 0 eV": 1.16, "−0.3 to 0 eV": 0.61, "0 to 0.3 eV": 0.71, "0 to 1.5 eV": 1.19}, "shares_at_the_fermi_level_percent": {"La 5d": 58, "Ru 4d": 8, "La 4f": 6, "Co 3d": 5, "Au 5d": 1, "the rest": 22}, "states_at_the_fermi_level_per_eV_per_atom_of_its_element": {"La 5d": 0.53, "La 4f": 0.055, "Co 3d": 0.27, "Ru 4d": 0.23, "Au 5d": 0.037}}, "structure": {"cell": {"a": 7.192, "c": 19.664}, "sites": [["La", "9b", -0.0005, 0.6415, 0], ["La", "9b", 0.0019, 0.3531, 0.1736], ["Co", "3a", 0, 0, 0.595], ["Ru", "3a", 0, 0, 0.2435], ["Ru", "3a", 0, 0, 0.7527], ["Au", "3a", 0, 0, 0.0875]], "relaxed_in": "r²SCAN", "starting_structure": "a calculated one from the Alexandria database"}, "ground_state": {"method": "r²SCAN", "program": "our DFT code", "energy_above_hull_meV_per_atom": 128, "magnetic_order": "none"}, "notes_on_the_results": {"notes": ["Within 1.5 eV of the Fermi level the density of states, per eV and atom and averaged over about 0.1 eV, is highest (2.67) at −1.45 eV. It stays above half of that from −2.63 to −1.02 eV, which reaches beyond those 1.5 eV. Within 1.5 eV of the Fermi level it is lowest (0.50) at +0.05 eV."]}, "run_times": {"this_property": ["Our DFT code, r²SCAN single point with density of states (10 atoms, 6×6×6 k-mesh, 11×11×11 k-mesh for the density of states): 94 s on 16 vCPUs (Intel Xeon)."]}}